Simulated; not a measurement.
{"formula": "K2Se5", "space_group": "C2/m", "property": "effective masses", "method": {"name": "r²SCAN+rVV10 without spin–orbit coupling or phonons, as the bare bands' conductivity masses, averaged over each edge's carriers at 300 K", "program": "The DFT code and BoltzTraP2 26.3.1", "known_error": "In our tests against HSE06 with spin–orbit coupling, r²SCAN's mean masses were 8% off for the electrons of 12 semiconductors and 13% off for the holes of nine, which were mostly too light."}, "notes": ["A carrier's mass is the harmonic mean over directions.", "The distance to the next band is the least at one k-point, among the states within 0.1 eV of the edge.", "Coordinates of k are in the reciprocal axes of the conventional cell."], "caution": "The crystal's structure or ground state is in some doubt; see the notes after the results.", "structure": {"cell": {"a": 10.42, "b": 8.212, "c": 5.128, "beta": 116.08}, "sites": [["K", "4i", 0.3163, 0, 0.6427], ["Se", "2a", 0, 0, 0], ["Se", "8j", 0.0855, 0.2351, 0.7468]], "relaxed_in": "r²SCAN+rVV10", "starting_structure": "a calculated one from the Alexandria database"}, "values": {"electron_mass_mₑ": 0.45, "electron_masses_by_direction_mₑ": {"at 17° from [101]": 0.19, "along b": 1.2, "at 20° from c": 1.7}, "electron_density_of_states_mass_mₑ": 1.1, "effective_density_of_conduction_states_at_300_K_per_cm3": 2.9e+19, "conduction_bottom_at": "near k = (1, 0.42, −0.5)", "distance_to_the_next_conduction_band_eV": 0.64, "hole_mass_mₑ": 0.45, "hole_masses_by_direction_mₑ": {"along b": 0.26, "at 12° from c": 0.48, "at 12° from the normal to the bc plane": 1.4}, "hole_density_of_states_mass_mₑ": 0.54, "effective_density_of_valence_states_at_300_K_per_cm3": 1e+19, "valence_top_at": "Γ", "distance_to_the_next_valence_band_eV": 0.98}, "ground_state": {"method": "r²SCAN+rVV10", "program": "dft", "energy_above_hull_meV_per_atom": 0, "magnetic_order": "none"}, "notes_on_the_results": {"notes": ["The remaining notes are on the crystal's structure and ground state.", "At its size, the gap in r²SCAN+rVV10 is typically 20 to 40% too narrow, by our tests, and can be under half the real one."]}, "run_times": {"this_property": ["r²SCAN+rVV10 single point with band energies, 5 runs (7 atoms, 120 k-points): from 6 s (bands at 292 k-points) to 17 s (bands at 261 k-points) on 16 vCPUs (Intel Xeon), summing to 53 s.", "r²SCAN+rVV10 single point with band energies (7 atoms, 120 k-points, bands at 1 k-point): 11 s on 4 vCPUs (Intel Xeon).", "BoltzTraP2, band interpolation and Boltzmann transport (7 atoms, 3 bands, 601 irreducible k-points): 7 s on 4 vCPUs (AMD EPYC).", "Together these used 15 vCPU-minutes."]}}